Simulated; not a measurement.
{"formula": "SrPdGa3", "space_group": "I4mm", "property": "Bader charges", "method": {"name": "r²SCAN, with Bader's analysis of the density", "program": "our DFT code", "known_error": "In our tests on over 100 crystals, our DFT code's and VASP's mean charges of an element differed by 0.01 e in the median, and by about 0.3 e at most, in perchlorates, where our DFT code's match a calculation with all the electrons."}, "notes": ["Sites are numbered by element in the order of the structure's list, and are given only where an element's atoms differ by 0.05 e or more.", "A Bader charge is not an oxidation state: in a salt it's usually smaller, and in an alloy it also counts how the atoms share the space.", "Our own script averages the atoms' charges, and gives any maximum of the density on a bond between two like atoms of a non-metal or metalloid to those atoms.", "Electrons between the atoms, as in an electride, count as an atom's unless the density has a maximum there."], "structure": {"cell": {"a": 4.354, "c": 10.778}, "sites": [["Sr", "2a", 0, 0, 0], ["Pd", "2a", 0, 0, 0.371], ["Ga", "2a", 0, 0, 0.6061], ["Ga", "4b", 0, 0.5, 0.2506]], "relaxed_in": "r²SCAN", "starting_structure": "a calculated one from the Alexandria database"}, "values": {"mean_charges_e": {"Sr": 1.38, "Pd": -1.02, "Ga": -0.12}, "charges_of_unlike_sites_e": {"Ga1": -0.39, "Ga2": 0.02}, "mean_basin_volumes_Å3": {"Sr": 18.8, "Pd": 23.9, "Ga": 19.8}}, "ground_state": {"method": "r²SCAN", "program": "our DFT code", "energy_above_hull_meV_per_atom": 29, "magnetic_order": "none"}, "notes_on_the_results": {"notes": ["The remaining notes are on the crystal's structure and ground state.", "The crystal lies 29 meV per atom above another structure of this formula, one from the Materials Project in space group Cmcm."]}, "run_times": {"this_property": ["Our DFT code, r²SCAN single point with Bader charges (5 atoms, 864 k-points): 25 s on 4 vCPUs (Intel Xeon)."]}}